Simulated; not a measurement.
{"formula": "SrSnF4", "space_group": "P4/nmm", "property": "relaxed structure and formation energy", "method": {"name": "r²SCAN+rVV10", "program": "dft", "known_error": "On layered crystals in our tests, it missed measured formation enthalpies by 0.08 eV per atom and volumes by 1.9% on average; but in 131 F-rich crystals, r²SCAN+rVV10, mostly without a U, made every volume smaller than the measured one, by 6% on average. Its competing phases and elements may have used any of our builds. Put on one zero, their energies agreed within 0.13 meV per atom in nine of ten, but about one magnetic run in fifty ended in another state."}, "notes": ["A learned potential took the relaxation's first steps, and DFT finished it. No distortion of lower symmetry was looked for, except any that an order of spins or orbitals brings, so the crystal may be unstable against one.", "The values with spin–orbit coupling rest on a further run, with no atom moved. All the others leave it out.", "The hull is built from a list of measured and predicted phases of these elements, in the same method. Most of those were relaxed by a learned potential and then loosely by DFT, which in a few left the potential's cell as it was.", "A label such as F1 counts that element's sites, in the structure's order.", "The formation energy is relative to fcc Sr (ferromagnetic in r²SCAN+rVV10, unlike the real metal; the moments lower that metal by about 8 meV per Sr atom), grey Sn and F₂ molecules.", "The gap of a halide in r²SCAN+rVV10 is typically 25 to 35% too narrow, by our tests."], "caution": "Some of these results are doubtful; see the notes after them.", "values": {"formation_energy_eV_per_atom": -3.358, "energy_above_hull_meV_per_atom": 15, "cohesive_energy_eV_per_atom": 4.85, "band_gap_eV": 3.68, "gap_is_direct": false, "least_direct_gap_eV": 3.96, "density_g_per_cm3": 5.1, "volume_Å3_per_atom": 15.32, "magnetic_order": "none", "formation_energy_with_spin_orbit_eV_per_atom": -3.353, "band_gap_with_spin_orbit_eV": 3.66, "least_direct_gap_with_spin_orbit_eV": 3.95, "dimensions_of_bonding": 2, "is_polar": false, "nearest_neighbours_Å": {"Sn–F": 2.06, "Sr–F": 2.46}, "neighbours": {"Sr": "13 F (4 at 2.46 and 9 at 2.81 to 3.03 Å)", "Sn": "5 F (1 at 2.06 and 4 at 2.23 Å)", "F1": "4 Sr at 2.46 Å", "F2": "1 Sn at 2.06 Å and 5 Sr (1 at 3.01 and 4 at 3.03 Å)", "F3": "2 Sn at 2.23 Å (143° apart) and 2 Sr at 2.81 Å"}, "shortest_distances_of_other_pairs_Å": {"Sr–Sr": 3.91, "Sr–Sn": 3.94, "Sn–Sn": 3.98}, "lowest_mixture_of_other_formulas": [{"formula": "SrSn2F6", "space_group": "P-1", "share_of_atoms": 0.75, "formation_energy_eV_per_atom": -3.069, "structure_is_by_analogy": true}, {"formula": "SrF2", "space_group": "Fm-3m", "share_of_atoms": 0.25, "formation_energy_eV_per_atom": -4.284, "structure_is_from": "the Materials Project"}], "energy_above_that_mixture_meV_per_atom": 15}, "structure": {"origin_choice": 2, "cell": {"a": 4.232, "c": 10.268}, "sites": [["Sr", "2c", 0.25, 0.25, 0.1224], ["Sn", "2c", 0.25, 0.25, 0.628], ["F", "2a", 0.75, 0.25, 0], ["F", "2c", 0.25, 0.25, 0.8291], ["F", "4f", 0.75, 0.25, 0.303]], "relaxed_in": "r²SCAN+rVV10", "before_relaxation": {"source": "a calculated one from the Materials Cloud three-dimensional crystals database, as copied in the data set Massive Atomic Diversity", "space_group": "P4/nmm", "origin_choice": 2, "cell": {"a": 4.259, "c": 10.358}, "sites": [["Sr", "2c", 0.25, 0.25, 0.1191], ["Sn", "2c", 0.25, 0.25, 0.6314], ["F", "2a", 0.75, 0.25, 0], ["F", "2c", 0.25, 0.25, 0.832], ["F", "4f", 0.75, 0.25, 0.3014]]}}, "notes_on_the_results": {"notes": ["Through its 13 F, Sr shares faces with 8 Sr and 4 Sn, and corners with 4 Sr and 1 Sn. Through its 5 F, Sn shares faces with 4 Sr, and corners with 1 Sr and 4 Sn (Sn–F–Sn 143°).", "The strongest bonds, judged by their lengths, form layers, and the shortest contact between those is Sn–F at 3.95 Å.", "Learned potentials relaxed some other structures of this formula and put them higher, and DFT didn't calculate them, so one may still be lower.", "No moments survive from a start with parallel spins.", "The band gap is indirect, from a point near k = (0.2, 0.2, 0.05) to M. The least direct gap lies at M. Here k is in the reciprocal axes of the conventional cell."]}, "run_times": {"relaxation_and_ground_state": ["r²SCAN+rVV10 single point, 2 runs (12 atoms): 6 s (32 k-points) and 11 s (64 k-points, spin-polarised) on 4 vCPUs (AMD EPYC).", "r²SCAN+rVV10 relaxation (12 atoms, 64 k-points, 9 steps): 18 s on 4 vCPUs (AMD EPYC).", "r²SCAN+rVV10 relaxation (12 atoms, 196 k-points, 2 steps): 7 s on 16 vCPUs (AMD EPYC).", "r²SCAN+rVV10 single point with band energies, 4 runs (12 atoms, 64 k-points): from 7 s (bands at 4 k-points) to 12 s (bands at 21 k-points) on 4 vCPUs (AMD EPYC), summing to 39 s.", "r²SCAN+rVV10+SOC single point with band energies (12 atoms, 32 k-points, bands at 13 k-points): 7 s on 16 vCPUs (AMD EPYC).", "Together these used 8.7 vCPU-minutes."]}}